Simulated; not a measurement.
{"formula": "MgCo4Ga5", "space_group": "P4/mmm", "property": "plasma frequency and Fermi velocity", "method": {"name": "r²SCAN", "program": "The DFT code and BoltzTraP2 26.3.1", "known_error": "In our tests on 28 metals, its plasma frequencies missed the measured ones by 13% in the median and were mostly too high, most of all in the magnets Fe and FeSn, at 1.7 and 2.6 times the measured."}, "notes": ["BoltzTraP2 interpolated the bands from 1411 irreducible k-points. The sums over the Fermi surface are at 300 K, without spin–orbit coupling. The plasma frequency is Drude's, unscreened. All electrons are taken to have one mean free path λ, which isn't calculated. Correlations that make electrons heavier are left out.", "These are the figures of the magnetic order that is given, and can change much with that order.", "The remaining notes are on the crystal's structure and ground state.", "r²SCAN puts the magnetic metals Cr, Fe and Co too low in energy beside many of their compounds, so one that has been made can seem unstable, most of all where that element is among its competing phases.", "r²SCAN can give a metal moments that are too large, or that the real one lacks, and can choose the wrong order."], "caution": "The crystal's structure or ground state is in some doubt; see the notes after the results.", "values": {"plasma_frequency_eV": 4.01, "rms_fermi_velocity_1e5_m_per_s": 4.56, "resistivity_times_mean_free_path_1e-16_ohm_m2": 15.2, "lowest_plasma_frequency_eV": 1.82, "highest_plasma_frequency_eV": 4.74, "resistivity_times_mean_free_path_along_best_axis_1e-16_ohm_m2": 10.8, "resistivity_times_mean_free_path_along_worst_axis_1e-16_ohm_m2": 75.4}, "structure": {"cell": {"a": 2.876, "c": 15.613}, "sites": [["Mg", "1a", 0, 0, 0], ["Co", "2g", 0, 0, 0.2292], ["Co", "2g", 0, 0, 0.4102], ["Ga", "1d", 0.5, 0.5, 0.5], ["Ga", "2h", 0.5, 0.5, 0.1371], ["Ga", "2h", 0.5, 0.5, 0.319]], "relaxed_in": "r²SCAN", "starting_structure": "a calculated one from the Alexandria database"}, "ground_state": {"method": "r²SCAN", "program": "dft", "energy_above_hull_meV_per_atom": 61, "magnetic_order": "antiferromagnetic", "kind_of_order_is_decided_in_this_method": false}, "notes_on_the_results": {"notes": ["The plasma frequency is 4.74 eV in the ab plane and 1.82 along c, with a root mean square of 4.01. On their own k-mesh, these sums have 0.38 states per eV and atom at the Fermi level.", "The resistivity times λ is 10.8 × 10⁻¹⁶ Ω m² in the ab plane and 75.4 along c, with a harmonic mean of 15.2.", "The remaining notes are on the crystal's structure and ground state.", "The magnetic order is undecided, since the lowest states are too close to rank with confidence."]}, "run_times": {"this_property": ["r²SCAN single point with band energies, 13 runs (20 atoms, 392 k-points, spin-polarised): from 41 s (bands at 353 k-points) to 3.6 min (bands at 320 k-points) on 16 vCPUs, summing to 20 min.", "BoltzTraP2, band interpolation and Boltzmann transport, 5 runs (20 atoms, 30 bands): from 6 s (45 irreducible k-points) to 40 s (1,411 irreducible k-points) on 4 vCPUs, summing to 76 s.", "Together these used 5.4 vCPU-hours."]}}